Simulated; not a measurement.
{"formula": "Ba4Hf3O10", "space_group": "I4/mmm", "property": "band gap", "method": {"name": "HSE06, without phonons or spin–orbit coupling, but for the values that name the coupling", "program": "dft"}, "notes": ["The change that spin–orbit coupling makes to the gap is from HSE06 made self-consistent with it.", "Coordinates of k are in the reciprocal axes of the conventional cell."], "structure": {"cell": {"a": 4.175, "c": 30.162}, "sites": [["Ba", "4e", 0, 0, 0.2963], ["Ba", "4e", 0, 0, 0.4313], ["Hf", "2a", 0, 0, 0], ["Hf", "4e", 0, 0, 0.1394], ["O", "4c", 0, 0.5, 0], ["O", "4e", 0, 0, 0.0693], ["O", "4e", 0, 0, 0.2082], ["O", "8g", 0, 0.5, 0.1386]], "relaxed_in": "r²SCAN", "starting_structure": "a calculated one from the Alexandria database"}, "values": {"band_gap_eV": 5.19, "gap_type": "indirect", "valence_top_at": "zone-boundary point k = (0.5, 0.5, 0)", "conduction_bottom_at": "Γ", "least_direct_gap_eV": 5.3, "least_direct_gap_at": "Γ", "band_gap_with_spin_orbit_eV": 5.16, "least_direct_gap_with_spin_orbit_eV": 5.21}, "ground_state": {"method": "r²SCAN", "program": "dft", "energy_above_hull_meV_per_atom": 0, "band_gap_eV": 4.2, "band_gap_with_spin_orbit_eV": 4.16, "magnetic_order": "none"}, "notes_on_the_results": {"on_the_method": {"known_error": "In our tests on crystals other than halides to which it gave 4 to 6 eV, HSE06 missed 14 measured band gaps by 0.4 eV on average, nearly always too narrow, and 28 edges of absorption by as much, either way."}}, "run_times": {"this_property": ["HSE06 single point with band energies, 2 runs (17 atoms, 25 k-points): 29 s (bands at 1 k-point) and 49 s (bands at 3 k-points) on 16 vCPUs.", "HSE06+SOC single point with band energies (17 atoms, 25 k-points, bands at 1 k-point): 2.6 min on 32 vCPUs (AMD EPYC).", "Together these used 1.8 vCPU-hours."]}}